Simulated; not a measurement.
{"series": "Permittivity and gap: perovskite ATiO₃ with 4 Ba for A and 4 Zr for Ti in 8 formula units, with its cations in a quasi-random order, stress-free", "what_changes": "A", "about": "These values are gathered from the members' own records, and the series may have further members that aren't given here. A pair of members is compared in the methods that have both. The methods disagree on it if two put it in opposite orders, each by more than any stated margin, and it's otherwise too close to tell if one is within that margin. Signs are counted likewise. A percentage is null where the mean size is within the margin. Agreement between methods doesn't show that they're right.", "quantities": [{"quantity": "1000 over the mean static permittivity", "methods_and_checks": [{"for": ["Ca"], "about": "DFT in VASP at 0 K, in small ordered cells, from structures that the learned potential PET-MAD proposed. Each functional has its own relaxations. A ferroelectric cell's permittivity is that of one frozen domain. So a dopant or strain that makes it more polar can lower it here, and yet raise it at room temperature, by bringing the Curie point nearer. No such permittivity has a check against measurements. Of the checks against measurements that bear on such cells, r²SCAN+rVV10 passed 2 and missed 3, as the members' records say. It missed the check of changes with doping and alloying. A doped cell is one arrangement in one shape of cell, either of which can decide the sign of a change. Undoped CaTiO₃'s permittivity in r²SCAN+rVV10 is about 290 to 590 along its axes, against a measured 170 at room temperature (quoted by Železný and others)."}, {"for": ["Sr"], "about": "DFT in VASP at 0 K, in small ordered cells, from structures that the learned potential PET-MAD proposed. Each functional has its own relaxations. A ferroelectric cell's permittivity is that of one frozen domain. So a dopant or strain that makes it more polar can lower it here, and yet raise it at room temperature, by bringing the Curie point nearer. No such permittivity has a check against measurements. Of the checks against measurements that bear on such cells, r²SCAN+rVV10 passed 2 and missed 3, as the members' records say. It missed the check of changes with doping and alloying. A doped cell is one arrangement in one shape of cell, either of which can decide the sign of a change. Undoped SrTiO₃ is slightly ferroelectric here in r²SCAN+rVV10 and PBEsol, but not in the LDA, so a change that undoes this can raise its permittivity. The real crystal isn't polar even when cold, because of its ions' quantum motion, which is left out here."}], "members": [{"member": "Ca", "note": "As the cell repeats, its added Ba and Zr atoms form an endless network of sites under 4 Å apart. Its own record lists a doubt."}, {"member": "Sr", "note": "As the cell repeats, its added Ba and Zr atoms form an endless network of sites under 4 Å apart. By formal charges, its ions' shifts give a polarisation in µC/cm² of 13 in r²SCAN+rVV10, 14.4 in PBEsol and 12.5 in the LDA. Its own record lists a doubt.", "r²SCAN+rVV10": 16.4, "PBEsol": 14.6, "LDA": 15.7}]}, {"quantity": "the permittivity between fields of ±1 MV/cm along the most polarisable axis", "methods_and_checks": ["DFT in VASP at 0 K, in small ordered cells, from structures that the learned potential PET-MAD proposed. Each functional has its own relaxations. Of the checks against measurements that bear on such cells, r²SCAN+rVV10 passed none and missed 1, as the members' records say. A doped cell is one arrangement in one shape of cell, either of which can decide the sign of a change."], "members": [{"member": "Ca", "note": "As the cell repeats, its added Ba and Zr atoms form an endless network of sites under 4 Å apart. The field switches it in r²SCAN+rVV10 and PBEsol. Its own record lists a doubt."}, {"member": "Sr", "note": "As the cell repeats, its added Ba and Zr atoms form an endless network of sites under 4 Å apart. The field switches it in the LDA. Its own record lists a doubt.", "r²SCAN+rVV10": 63.3, "PBEsol": 74.5}]}, {"quantity": "the gap, in eV", "methods_and_checks": ["DFT in VASP at 0 K, in small ordered cells, from structures that the learned potential PET-MAD proposed. Each functional has its own relaxations, but for the hybrids and any G₀W₀, which are on the r²SCAN+rVV10 structures. Of the checks against measurements that bear on such cells, HSE06 passed 1 and missed none, as the members' records say. A doped cell is one arrangement in one shape of cell, either of which can decide the sign of a change."], "members": [{"member": "Ca", "note": "As the cell repeats, its added Ba and Zr atoms form an endless network of sites under 4 Å apart. Its own record lists a doubt.", "r²SCAN+rVV10": 2.99, "PBEsol": 2.6, "LDA": 2.54, "HSE06": 4.14, "dielectric-dependent hybrid": 4.35}, {"member": "Sr", "note": "As the cell repeats, its added Ba and Zr atoms form an endless network of sites under 4 Å apart. Its own record lists a doubt.", "r²SCAN+rVV10": 3.04, "PBEsol": 2.65, "LDA": 2.59, "HSE06": 4.18, "dielectric-dependent hybrid": 4.38}], "agreement": {"margin": 0.02, "all methods": {"on_each_member's_sign": {"agree": 2, "disagree": 0}, "on_each_pair's_order": {"agree": 1, "disagree": 0}}, "PBEsol against r²SCAN+rVV10": {"on_each_member's_sign": {"agree": 2, "disagree": 0}, "on_each_pair's_order": {"agree": 1, "disagree": 0}, "mean_difference": -0.39, "mean_absolute_difference_as_percent_of_the_mean_size": 12.9, "mean_absolute_difference_in_changes_between_members_as_percent_of_their_mean_size": 0.0}, "LDA against r²SCAN+rVV10": {"on_each_member's_sign": {"agree": 2, "disagree": 0}, "on_each_pair's_order": {"agree": 1, "disagree": 0}, "mean_difference": -0.45, "mean_absolute_difference_as_percent_of_the_mean_size": 14.9, "mean_absolute_difference_in_changes_between_members_as_percent_of_their_mean_size": 0.0}, "HSE06 against r²SCAN+rVV10": {"on_each_member's_sign": {"agree": 2, "disagree": 0}, "on_each_pair's_order": {"agree": 1, "disagree": 0}, "mean_difference": 1.14, "mean_absolute_difference_as_percent_of_the_mean_size": 38.0, "mean_absolute_difference_in_changes_between_members_as_percent_of_their_mean_size": 20.0}, "dielectric-dependent hybrid against r²SCAN+rVV10": {"on_each_member's_sign": {"agree": 2, "disagree": 0}, "on_each_pair's_order": {"agree": 1, "disagree": 0}, "mean_difference": 1.35, "mean_absolute_difference_as_percent_of_the_mean_size": 44.8, "mean_absolute_difference_in_changes_between_members_as_percent_of_their_mean_size": 40.0}}}]}